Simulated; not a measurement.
{"formula": "Gd2GaGe", "space_group": "Amm2", "property": "plasma frequency and Fermi velocity", "method": {"name": "r²SCAN", "program": "The DFT code and BoltzTraP2 26.3.1", "known_error": "In our tests on 28 metals, its plasma frequencies missed the measured ones by 13% in the median and were mostly too high, most of all in the magnets Fe and FeSn, at 1.7 and 2.6 times the measured."}, "notes": ["BoltzTraP2 interpolated the bands from 347 irreducible k-points. The sums over the Fermi surface are at 300 K, without spin–orbit coupling. The plasma frequency is Drude's, unscreened. All electrons are taken to have one mean free path λ, which isn't calculated. Correlations that make electrons heavier are left out.", "These are the figures of the magnetic order that is given, and can change much with that order.", "The remaining notes are on the crystal's structure and ground state.", "r²SCAN can choose the wrong magnetic order in a metal."], "caution": "The crystal's structure or ground state is in some doubt; see the notes after the results.", "structure": {"cell": {"a": 4.043, "b": 4.324, "c": 10.904}, "sites": [["Gd", "2a", 0, 0, 0], ["Gd", "2b", 0.5, 0, 0.2834], ["Ga", "2a", 0, 0, 0.7164], ["Ge", "2b", 0.5, 0, 0.5677]], "relaxed_in": "r²SCAN", "starting_structure": "a calculated one from the Open Quantum Materials Database"}, "values": {"plasma_frequency_eV": 3.27, "rms_fermi_velocity_1e5_m_per_s": 5.27, "resistivity_times_mean_free_path_1e-16_ohm_m2": 25.1, "lowest_plasma_frequency_eV": 2.4, "highest_plasma_frequency_eV": 4.39, "resistivity_times_mean_free_path_along_best_axis_1e-16_ohm_m2": 14.0, "resistivity_times_mean_free_path_along_worst_axis_1e-16_ohm_m2": 48.7, "spin_polarisation_of_current_percent": 54}, "ground_state": {"method": "r²SCAN", "program": "dft", "energy_above_hull_meV_per_atom": 0, "magnetic_order": "ferromagnetic", "kind_of_order_is_decided_in_this_method": false}, "notes_on_the_results": {"notes": ["The plasma frequency is 4.39 eV along a, 2.64 along b and 2.40 along c, with a root mean square of 3.27.", "The resistivity times λ is 14.0 × 10⁻¹⁶ Ω m² along a, 36.4 along b and 48.7 along c, with a harmonic mean of 25.1.", "The mean plasma frequency is 2.86 eV for the majority spin and 1.57 eV for the minority spin, which add in squares. In these sums the two spins have 0.22 and 0.13 states per eV and atom, with root-mean-square velocities of 5.86 and 4.13 × 10⁵ m/s. With one relaxation time, the current's spin polarisation is 54%, in favour of the majority spin.", "The remaining notes are on the crystal's structure and ground state.", "The magnetic order is undecided, since the lowest states are too close to rank with confidence."]}, "run_times": {"this_property": ["r²SCAN single point with band energies, 3 runs (4 atoms, 2,160 k-points, spin-polarised): from 36 s (bands at 347 k-points) to 53 s (bands at 156 k-points) on 16 vCPUs (Intel Xeon), summing to 2.1 min.", "BoltzTraP2, band interpolation and Boltzmann transport, 2 runs (4 atoms, 6 bands): 5 s (156 irreducible k-points) and 7 s (347 irreducible k-points) on 4 vCPUs (AMD EPYC).", "Together these used 35 vCPU-minutes."]}}